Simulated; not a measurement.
{"material": "amorphous Si₅₆La₂₉Al₁₅ oxide", "family": "silicate glasses and oxynitrides", "design": {"base": "Si", "second": "La", "second_percent": 29, "third": "Al", "third_percent": 15, "fourth": null, "fourth_percent": 0, "nitrogen": 0}, "nominal_atomic_percent": {"Al": 5.4, "La": 10.43, "O": 64.03, "Si": 20.14}, "method": "The learned potential PET-MAD-S 1.6 cooled 6 melts of about 100 atoms (starting temperature 3700 to 4200 K) at 80 to 93 K/ps, with its pressure corrected to DFT's, to 45% of their starting temperature, and then to 300 K in a few ps. r²SCAN+rVV10 then relaxed each glass's atoms and volume at 0 K. Springs kept the hot anions from pairing. So fast a quench leaves more disorder than a real glass has, and the composition may really crystallise or unmix. VASP then calculated the cells in r²SCAN+rVV10 at one k-point, without spin. A cell counts as relaxed if no force is over 0.15 eV/Å. A learned potential proposes how the ions follow a strain or a field, and directions in which it slides are pinned. That can leave one cell's modulus a fifth too high. The moduli are Voigt's averages, an upper bound. Neighbours are counted within 1.32 times the cation's usual distance to its three nearest anions, and their means are over the cations. The mean bond length averages each kind of bond's median. The formation energy is from the elements' crystals and molecules, whose runs had their own cutoff and k-meshes, with no correction. ε∞ and the Born charges are plain r²SCAN's. The spectrum is VASP's r²SCAN+U, with a U of 3 eV on La's 4f shell, in Dudarev's form. It is of independent electrons on a 2×2×2 mesh, with the empty bands raised by HSE06's shift from r²SCAN+U's levels. Tauc's line is fitted where α is 30,000 to 200,000 per cm, and no gap is given where it ends well below the cells' lowest transitions. The index is at 633 nm, from ε∞ in a finite field, with that spectrum's dispersion.", "check_against_measurements": {"summary": "Against measurements on dense films and bulk glasses of oxides and oxynitrides, this method's mean error, and its root-mean-square error in a change, were: density 1% low and 5% (45 cases); Young's modulus 18% low and 21% (29 cases); index 1% high and 3% (34 cases); dielectric constant κ 3% low and 37% (76 cases); Tauc gap 13% low and 23% (31 cases, and 1 with no value). Over amorphous materials of all sorts, they were 1% high and 2% for 50 bond lengths, and 1% high and 13% for 53 coordination numbers. No formation energy or thermal conductivity was compared. Those cases had no U on La, so the Tauc gap and the index with it haven't been compared with measurements.", "properties": {"density": {"bar": "met", "least_change_taken_as_resolved": "12%"}, "Young's modulus": {"bar": "missed, with an error in a change of 21% (23% among films), against a bar of 11% and 64% for predicting no change", "least_change_taken_as_resolved": "26%"}, "refractive index": {"bar": "missed, with an error in a change of 4.1% among films, against a bar of 3.5% and 19% for predicting no change", "least_change_taken_as_resolved": "7%"}, "dielectric constant κ": {"bar": "missed, with an error in a change of 37% (45% among films), against a bar of 15% and 90% for predicting no change", "least_change_taken_as_resolved": "57%"}, "Tauc gap": {"bar": "missed, with an error in a change of 23%, against a bar of 9% and 39% for predicting no change", "least_change_taken_as_resolved": "26%"}, "mean bond length": {"bar": "missed, with an error in a change of 2.7% among films, against a bar of 2% and 22% for predicting no change", "least_change_taken_as_resolved": "4%"}, "mean coordination number": {"bar": "missed, with an error in a change of 13% (15% among films), against a bar of 10% and 69% for predicting no change", "least_change_taken_as_resolved": "17%"}}}, "density_g_per_cm3": {"mean": 3.807, "standard_error": 0.067, "cells": 6}, "youngs_modulus_gpa": {"mean": 78.204, "standard_error": 2.238, "cells": 6}, "refractive_index": {"mean": 1.701, "standard_error": 0.015, "cells": 4}, "static_dielectric_constant": {"mean": 10.126, "standard_error": 0.595, "cells": 4}, "tauc_gap_ev": {"mean": 6.424, "standard_error": 0.028, "cells": 4}, "mean_coordination": {"mean": 4.94, "standard_error": 0.046, "cells": 6}, "mean_bond_length_angstrom": {"mean": 2.019, "standard_error": 0.007, "cells": 6}, "formation_energy_ev_per_atom": {"mean": -3.274, "standard_error": 0.005, "cells": 6}, "reuss_lower_bound_on_youngs_modulus_gpa": 70.495, "neighbours": {"Al": {"O": {"number": 4.182, "median_distance_angstrom": 1.767}}, "La": {"O": {"number": 7.095, "median_distance_angstrom": 2.523}}, "O": {"Al": {"number": 0.358, "median_distance_angstrom": 1.767}, "La": {"number": 1.158, "median_distance_angstrom": 2.523}, "Si": {"number": 1.262, "median_distance_angstrom": 1.627}}, "Si": {"O": {"number": 4.025, "median_distance_angstrom": 1.627}}}, "spectrum": {"note": "Near and below the gap it includes the defect states that so fast a quench leaves.", "photon_energy_ev": [5.4, 5.9, 6.4, 6.9, 7.4, 7.9, 8.4, 8.9, 9.4], "epsilon_2": [0.0, 0.002, 0.047, 0.154, 0.467, 1.123, 1.908, 2.411, 2.631]}, "notes_on_the_results": {"remarks": ["HSE06's highest filled and lowest empty levels at Γ, which may be a defect's, lie 5.65, 5.99, 5.62, 5.96 eV apart in the cells. It puts the six levels on each side of the gap 1.18 eV further apart, on average, than r²SCAN+U does.", "Tauc's line is fitted to the cells' mean r²SCAN+U spectrum of independent electrons, raised by that much, where α is 30,000 to 200,000 cm⁻¹. α first reaches 10,000 cm⁻¹ at 6.55 eV and 100,000 cm⁻¹ at 7.50 eV.", "The cells' own indices are 1.729, 1.659, 1.715, 1.698, and those cells' mean density is 3.812 g/cm³."]}, "run_times": ["melt and quench on the learned potential PET-MAD-S 1.6 (with VASP's single points, to correct its pressure), 6 runs (100 to 103 atoms): 5,514 to 5,962 s each on 4 vCPUs (AMD EPYC).", "r²SCAN+rVV10 relaxation in VASP, 6 runs (100 to 103 atoms): 334 to 1,359 s each on 16 vCPUs (AMD EPYC, Intel Xeon).", "r²SCAN response to a field in VASP, 4 runs (100 to 103 atoms): 1,202 to 2,603 s each on 16 vCPUs (AMD EPYC, Intel Xeon).", "r²SCAN response to a field in VASP (again, by damped steps, as the Born charges had missed their sum rule), 2 runs (100 atoms): 2,965 to 3,405 s each on 16 vCPUs (AMD EPYC).", "r²SCAN+rVV10 force constants in VASP, 4 runs (100 to 103 atoms): 510 to 1,167 s each on 16 vCPUs (AMD EPYC).", "r²SCAN+rVV10 elastic constants in VASP, 6 runs (100 to 103 atoms): 1,259 to 1,653 s each on 16 vCPUs (AMD EPYC, Intel Xeon).", "HSE06 levels in VASP, 4 runs (100 to 103 atoms): 211 to 300 s each on 16 vCPUs (AMD EPYC, Intel Xeon).", "r²SCAN+U levels in VASP, 4 runs (100 to 103 atoms): 139 to 272 s each on 4 vCPUs (AMD EPYC).", "r²SCAN+U optical spectrum in VASP, 4 runs (100 to 103 atoms): 692 to 1,144 s each on 16 vCPUs (AMD EPYC)."]}